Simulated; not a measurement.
{"formula": "LaAlO3", "space_group": "R-3c", "property": "relaxed structure and ground state", "method": {"name": "PBE+D3", "program": "dft", "in_general": "The crystal is relaxed with density functional theory in a plane-wave PAW code, using PBE+D3, with spin. That is PBE, a GGA functional, with the D3(BJ) correction for dispersion forces. DFT starts from a learned potential's guess (PET-MAD or PET-OMat) where that lies near the starting structure, and from the starting structure too where the guess goes far. A few collinear magnetic orders are tried wherever a moment survives, and the relaxation keeps the starting symmetry unless such an order lowers it. All this is at 0 K, for perfectly ordered crystals, without zero-point energy, spin–orbit coupling or a Hubbard U."}, "structure": {"cell": {"a": 5.373, "c": 13.1}, "sites": [["La", "6a", 0, 0, 0.25], ["Al", "6b", 0, 0, 0], ["O", "18e", 0.4642, 0, 0.25]], "relaxed_in": "PBE+D3", "starting_structure": "a measured one from the Crystallography Open Database", "before_relaxation": {"space_group": "R-3c", "cell": {"a": 5.36, "c": 13.086}, "sites": [["La", "6a", 0, 0, 0.25], ["Al", "6b", 0, 0, 0], ["O", "18e", 0.4719, 0, 0.25]]}}, "values": {"volume_Å3_per_atom": 10.92, "density_g_per_cm3": 6.51, "formation_energy_eV_per_atom": -3.39, "band_gap_eV": 4.0, "least_direct_gap_eV": 4.04, "magnetic_order": "none"}, "measured": ["Measured at an unlisted temperature: a = 5.360 Å and c = 13.086 Å (Journal of Physics: Condensed Matter 12, 349, 2000; COD 1521190). The relaxed volume is 0.6% larger. In the measured cell, the relaxed fractional coordinates put every atom within 0.05 Å of its measured place."], "notes_on_the_results": {"notes": ["Relaxed LaAlO₃: space group R-3c, 10 atoms in the primitive cell, 10.92 Å³ per atom, 6.51 g/cm³", "Neighbours: La has 12 O (3 at 2.49, 6 at 2.68 and 3 at 2.88 Å) [LaO₁₂ cuboctahedron]. Al has 6 O at 1.91 Å [AlO₆ octahedron]. O has 2 Al at 1.91 Å (168° apart) and 4 La (1 at 2.49, 2 at 2.68 and 1 at 2.88 Å). The shortest La–Al distance is 3.27 Å, La–La 3.79 Å and Al–Al 3.79 Å.", "Formation energy: −3.390 eV per atom, from double hcp La (space group P6_3/mmc), fcc Al (space group Fm-3m) and O₂ molecules.", "Magnetism: no moments survive from a start with parallel spins.", "Band gap (PBE+D3): 4.00 eV, indirect, from the zone-boundary point k = (0, 0.5, 1) to Γ. The least direct gap is 4.04 eV, at Γ. Here k is in the reciprocal axes of the conventional cell."]}, "run_times": {"this_calculation": ["PBE+D3 single point, 2 runs (10 atoms): 3 s (108 k-points, spin-polarised) and 3 s (7×7×7 k-mesh) on 4 vCPUs (AMD EPYC).", "PBE+D3 relaxation (10 atoms, 108 k-points, 7 steps): 5 s on 4 vCPUs (AMD EPYC).", "PBE+D3 single point with band energies, 2 runs (10 atoms, 108 k-points): 3 s (bands at 16 k-points) and 4 s (bands at 66 k-points) on 4 vCPUs (AMD EPYC).", "s-dftd3, D3 dispersion energies at several volumes (10 atoms): 1 s on 4 vCPUs (AMD EPYC).", "Together these used 76 vCPU-seconds."]}}